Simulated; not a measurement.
{"formula": "Ca2Pt6Ge", "space_group": "C2/m", "property": "Bader charges", "method": {"name": "r²SCAN, with Bader's analysis of the density", "program": "our DFT code", "known_error": "In our tests on over 100 crystals, our DFT code's and VASP's mean charges of an element differed by 0.01 e in the median, and by about 0.3 e at most, in perchlorates, where our DFT code's match a calculation with all the electrons."}, "notes": ["A Bader charge is not an oxidation state: in a salt it's usually smaller, and in an alloy it also counts how the atoms share the space.", "Our own script averages the atoms' charges, and gives any maximum of the density on a bond between two like atoms of a non-metal or metalloid to those atoms.", "Electrons between the atoms, as in an electride, count as an atom's unless the density has a maximum there.", "The values leave out spin–orbit coupling."], "values": {"mean_charges_e": {"Ca": 1.42, "Pt": -0.58, "Ge": 0.64}, "mean_basin_volumes_Å3": {"Ca": 12.3, "Pt": 20.8, "Ge": 13.0}}, "structure": {"cell": {"a": 9.606, "b": 5.561, "c": 6.259, "beta": 103.95}, "sites": [["Ca", "4i", 0.356, 0, 0.139], ["Pt", "4i", 0.1157, 0, 0.6877], ["Pt", "8j", 0.1375, 0.2569, 0.3109], ["Ge", "2a", 0, 0, 0]], "relaxed_in": "r²SCAN", "starting_structure": "a calculated one from the Alexandria database"}, "ground_state": {"method": "r²SCAN", "program": "our DFT code", "energy_above_hull_meV_per_atom": 19, "magnetic_order": "none"}, "run_times": {"this_property": ["Our DFT code, r²SCAN single point with Bader charges (9 atoms, 540 k-points): 16 s on 16 vCPUs (AMD EPYC)."]}}